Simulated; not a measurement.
{"formula": "Sr2LaMg", "space_group": "P4mm", "property": "optical response and colour of a metal", "method": {"name": "r²SCAN", "program": "dft", "known_error": "In our tests on 21 metals, its reflectance near 633 nm missed the measured one by 4 percentage points in the median, but by 19 to 28 in copper, TiN and AuAl₂, and in an earlier test by 38 in VN."}, "notes": ["The spectrum is that of independent particles, without local fields or spin–orbit coupling. The free electrons' damping isn't calculated, but taken as 0.1 eV. The transitions between bands are smeared by 0.1 eV, and their lifetimes, which would smooth peaks and dips, are left out.", "A reflectance is a flat surface's at normal incidence, and the colour is that of its mirror reflection in daylight. They and ε are means over polarisations. The film is free-standing and has that mean ε, and the sunlight is AM1.5G. The sphere is far smaller than the wavelength, and a value for a range is a mean over photon energy.", "These are the figures of the magnetic order that is given, and can change much with that order. The plasma energy and colour can be far off if the moments are false. r²SCAN misplaces the f levels of La, so the transitions from or to them are unreliable.", "The lowest plasmon is taken as the first energy at which ε₁ rises through zero with an ε₂ under 2, or under 5 if that zero is sharp. The strongest peak of energy loss can lie far higher. Over 8 eV ε₁ often grazes zero, so the plasmon can be many eV wide, and another zero could have counted. Its energy hasn't been tested against measurement.", "The remaining notes are on the crystal's structure and ground state.", "r²SCAN can give a metal moments that are too large, or that the real one lacks, and can choose the wrong order."], "structure": {"cell": {"a": 4.122, "c": 10.166}, "sites": [["Sr", "1a", 0, 0, 0], ["Sr", "1b", 0.5, 0.5, 0.3292], ["La", "1a", 0, 0, 0.6093], ["Mg", "1b", 0.5, 0.5, 0.7855]], "relaxed_in": "r²SCAN", "starting_structure": "a calculated one from the Alexandria database"}, "values": {"unscreened_plasma_energy_of_free_electrons_eV": 1.78, "least_unscreened_plasma_energy_over_polarisations_eV": 0.8, "polarisation_of_plasmon_and_onset": "across c", "lowest_plasmon_eV": 9.05, "interband_onset_eV": null, "reflectance_percent": {"450 nm": 54, "550 nm": 61, "633 nm": 61, "650 nm": 62}, "permittivity_at_633_nm": {"ε1": -7.0, "ε2": 11}, "interband_ε2": {"0.5 eV": 38, "0.75 eV": 42, "1 eV": 40, "1.25 eV": 23, "1.5 eV": 22, "2 eV": 11, "3 eV": 4.8, "5 eV": 2.7}, "plasmonic_quality_−ε1/ε2_at_633_nm": 0.64, "colour_CIELAB": {"L*": 81, "a*": -1, "b*": 5, "C*": 5}, "sunlight_absorbed_by_an_opaque_piece_percent": 40, "daylight_through_a_10_nm_film_percent": 41, "width_of_hyperbolic_range_eV": 0.0, "absorption_of_a_small_sphere_in_water_um2_per_um3": {"400 to 700 nm": 38, "700 to 1350 nm": 5.9}, "mean_interband_ε2_from_800_to_2500_nm": 33}, "ground_state": {"method": "r²SCAN", "program": "dft", "energy_above_hull_meV_per_atom": 62, "magnetic_order": "ferromagnetic"}, "notes_on_the_results": {"notes": ["The free electrons' plasma energy is 1.78 eV (2.1 across c and 0.8 along c). The plasmon is given for light polarised across c, where the crystal conducts best. That polarisation's ε₁ first rises through zero at 0.31 eV, but with an ε₂ of 59 that is too damped to count as a plasmon. The lowest zero that is sharp, or has little loss, is the plasmon at 9.05 eV.", "Up to 8 eV, the mean ε₂ of the transitions between bands has local peaks of 43 at 0.8 eV and 2.7 at 5.0 eV. For light polarised across c, the ε₂ of the transitions between bands is already over 1 at 0.3 eV, the lowest energy that is looked at, so no onset is given. A clear window, in which it stays under 1 just above the plasmon, is looked for only where the plasmon lies under 5 eV.", "Between 0.5 and 5 eV, a small sphere of it in water absorbs with its most prominent peak at 4.52 eV, where its cross-section for each volume is 124 μm² per μm³ and ε is −2.1 + 2.2i for the polarisation that absorbs most. The sphere's plasmon needs ε₁ near −3.5 and a small ε₂.", "From 0.92 eV to 1.51 eV, ε₁ is negative for one polarisation and positive for another. But to count as hyperbolic it has to be larger in size than ε₂ in both, and no such range is 0.05 eV wide. Within that stretch it comes nearest at 1.32 eV, where ε is −9.4 + 22i across c and 4.5 + 23i along c."]}, "run_times": {"this_property": ["r²SCAN single point with independent-particle optics (4 atoms, 1,280 k-points, 320-point k-mesh for the optics, 90 bands, k·p interpolation between the k-points, spin-polarised): 1.9 min on 4 vCPUs (AMD EPYC)."]}}